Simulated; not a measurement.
{"formula": "Cr0.75Fe2.25C", "space_group": "Pnma", "property": "random alloy", "of": {"alloy": "(Cr1-xFex)3C", "x": 0.75}, "method": {"name": "r²SCAN on a special quasirandom cell of 64 atoms, at 0 K and without the entropy of mixing", "program": "The DFT code, and icet 4.0 for the arrangement", "known_error": "We have no test on such alloys, and in our tests on eight alloys of two metals, the mixing energy missed the measured or fitted one by 17 meV per atom on average, and by 48 in Cu–Au."}, "notes": ["In our tests on metals, r²SCAN made strong magnets' moments 14% too large on average, and gave moments to many that have no magnetic order, which can also shift a mixing energy.", "Cr is spread evenly over 2 kinds of site, though real atoms may prefer one.", "r²SCAN puts the magnetic metals Cr, Fe and Co too low in energy beside many of their compounds, so one that has been made can seem unstable, most of all where that element is among its competing phases. In our tests, the formation energies of CoSb, Co₂P, Zr₂Co, HfCo₂, FeGe, FeSi and Cr₃Si lay about 0.1 to 0.2 eV per atom above measured ones, but those of Pt's alloys with Cr or Fe (CrPt₃, FePt, FePt₃ and Fe₃Pt) lay about as far below."], "values": {"mixing_energy_meV_per_atom": 26.9, "interaction_parameter_eV_per_shared_site": 0.191, "formation_energy_eV_per_atom": 0.172, "net_spin_moment_μB_per_atom": 1.2, "mean_sizes_of_spin_moments_in_atomic_spheres_μB": {"Fe": 2.4, "Cr": 1.15, "C": 0.07}, "density_g_per_cm3": 7.51, "volume_Å3_per_atom": 9.77, "volume_above_vegards_law_percent": 1.2}, "structure": {"cell": {"a": 5.165, "b": 6.659, "c": 4.546}, "sites": [[{"Cr": 0.25, "Fe": 0.75}, "4c", 0.0354, 0.25, 0.1616], [{"Cr": 0.25, "Fe": 0.75}, "8d", 0.176, 0.0626, 0.6624], ["C", "4c", 0.3719, 0.25, 0.9375]], "relaxed_in": "r²SCAN", "starting_structure": "one between the relaxed Cr3C and Fe3C, both begun in the structure of Cr3C, which is a calculated one from the Materials Project"}, "ground_state": {"method": "r²SCAN", "program": "dft", "energy_above_hull_meV_per_atom": 174}, "notes_on_the_results": {"notes": ["Among measured and predicted phases the hull is of Fe, Cr3C2 (Pnma) and C, and lies 147 meV per atom below the end members in this structure, from which the mixing energy is taken.", "The mixing energy takes the end members on the cell's own k-points, and would be 27.1 meV per atom with them on their usual meshes. In our tests on small cells of metals, the k-points left errors of up to 4 meV per atom in the mixing energy.", "The cell's spins were started in the ferromagnetic order that was found for Fe3C, but any on Cr as they lie in Cr3C. No other start was tried, so a lower state may exist, and a real alloy's spins may be disordered. The mixing energy is taken from each end member's own lowest state, which for Cr3C is ferrimagnetic.", "Of its spins, 9 of the 12 on Cr ended against the net moment, and 5 of the 12 on Cr had turned over.", "The structure is the supercell's average, in Cr3C's symmetry, and the atoms lie up to 0.18 Å from its sites. A learned potential took the relaxation's first steps, and DFT finished it.", "The formation energy is relative to ferromagnetic bcc Fe, antiferromagnetic bcc Cr and graphite."]}, "run_times": {"this_property": ["r²SCAN single point, 2 runs (16 atoms, 72 k-points, spin-polarised): 33 to 71 s each on 4 vCPUs.", "r²SCAN single point, 55 runs (16 atoms, spin-polarised, light settings): from 38 s to 11 min (both of those: 300 k-points) on 16 vCPUs, summing to 3.5 h.", "r²SCAN single point, 2 runs (16 atoms, 300 k-points, spin-polarised, light settings): 4.7 to 5.2 min each on 32 vCPUs (AMD EPYC).", "r²SCAN relaxation (16 atoms, 240 k-points, 7 steps): 60 s on 4 vCPUs (Intel Xeon Platinum 8375C).", "r²SCAN relaxation, 3 runs (16 atoms, 240 k-points): from 11 s (7 steps) to 36 s (spin-polarised, 10 steps) on 16 vCPUs (AMD EPYC), summing to 79 s.", "r²SCAN single point, 2 runs (16 atoms): 13 s (300 k-points, light settings) and 27 s (560 k-points) on 4 vCPUs (AMD EPYC).", "r²SCAN single point, 12 runs (16 atoms, spin-polarised): from 7 s (280 k-points, light settings) to 41 s (300 k-points, light settings) on 16 vCPUs, summing to 4.4 min.", "r²SCAN relaxation, 2 runs (16 atoms, 240 k-points, spin-polarised): 5.5 min (8 steps) and 5.7 min (7 steps) on 16 vCPUs (AMD EPYC).", "r²SCAN single point with band energies (16 atoms, 560 k-points, bands at 250 k-points, spin-polarised): 29 s on 16 vCPUs (AMD EPYC).", "The learned potential PET-OMat, first guess at the structure, which DFT may not use (16 atoms): 8 s on 4 vCPUs (AMD EPYC).", "r²SCAN single point, 2 runs (16 atoms): 13 s (280 k-points, light settings) and 16 s (72 k-points, spin-polarised) on 4 vCPUs (AMD EPYC).", "r²SCAN single point, 21 runs (spin-polarised): from 10 s (16 atoms, 280 k-points, light settings) to 12 min (64 atoms, 192 k-points) on 16 vCPUs, summing to 18 min.", "r²SCAN relaxation, 7 runs (spin-polarised): from 19 s (16 atoms, 240 k-points, 2 steps) to 9.5 min (64 atoms, 4×4×4 k-mesh, 5 steps) on 16 vCPUs (AMD EPYC), summing to 12 min.", "r²SCAN single point with band energies (16 atoms, 560 k-points, bands at 250 k-points, spin-polarised): 38 s on 16 vCPUs (AMD EPYC).", "The learned potential PET-OMat, relaxations of the shaken end members, with the choice of their supercell (64 atoms): 30 s on 4 vCPUs (AMD EPYC).", "icet and the learned potential PET-OMat, search for a special quasirandom structure, and its relaxation to start DFT from (64 atoms): 42 s on 4 vCPUs (AMD EPYC).", "r²SCAN relaxation, unconverged (64 atoms, 4×4×4 k-mesh, spin-polarised, 7 steps): 21 min on 16 vCPUs (AMD EPYC).", "Together these used 80 vCPU-hours.", "Its runs, timed or not, include those on its pure end members."]}}